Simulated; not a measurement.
{"formula": "NbWMo3", "space_group": "C2/m", "property": "relaxed structure and formation energy", "method": {"name": "r²SCAN", "program": "dft", "known_error": "On alloys and other crystals with few anions or none in our tests, it missed measured formation enthalpies by 0.05 eV per atom and volumes by 1.5% on average. Its competing phases and elements may have used any of our builds. Put on one zero, their energies agreed within 0.13 meV per atom in nine of ten, but about one magnetic run in fifty ended in another state."}, "notes": ["A learned potential took the relaxation's first steps, and DFT finished it. No distortion of lower symmetry was looked for, except any that an order of spins or orbitals brings, so the crystal may be unstable against one.", "The values with spin–orbit coupling rest on a further run, with no atom moved. All the others leave it out.", "The hull is built from a list of measured and predicted phases of these elements, in the same method. Most of those were relaxed by a learned potential and then loosely by DFT, which in a few left the potential's cell as it was.", "In our tests the cohesive energies of 22 transition metals missed by 0.4 eV per atom on average, and a compound carries its elements' errors in proportion.", "The states at the Fermi level are averaged over about 0.1 eV.", "A label such as Mo1 counts that element's sites, in the structure's order.", "The formation energy is relative to bcc Nb, bcc W and bcc Mo.", "Our list of phases has no other structure of this formula, so none was compared."], "structure": {"cell": {"a": 16.221, "b": 3.179, "c": 6.364, "beta": 101.03}, "sites": [["Nb", "4i", 0.1983, 0, 0.3466], ["W", "4i", 0.4016, 0, 0.955], ["Mo", "4i", 0.0008, 0, 0.7498], ["Mo", "4i", 0.1992, 0, 0.8513], ["Mo", "4i", 0.4013, 0, 0.449]], "relaxed_in": "r²SCAN", "before_relaxation": {"source": "a calculated one from the Alexandria database", "space_group": "C2/m", "cell": {"a": 16.341, "b": 3.186, "c": 6.386, "beta": 100.98}, "sites": [["Nb", "4i", 0.1984, 0, 0.3467], ["W", "4i", 0.4015, 0, 0.9549], ["Mo", "4i", 0.0007, 0, 0.7496], ["Mo", "4i", 0.1992, 0, 0.8512], ["Mo", "4i", 0.4013, 0, 0.449]]}}, "values": {"formation_energy_eV_per_atom": -0.05, "energy_above_hull_meV_per_atom": 35, "cohesive_energy_eV_per_atom": 6.31, "band_gap_eV": 0.0, "states_at_fermi_level_per_eV_per_atom": 0.47, "unenhanced_sommerfeld_coefficient_mJ_per_K2_per_mol_of_atoms": 1.11, "density_g_per_cm3": 11.64, "volume_Å3_per_atom": 16.1, "magnetic_order": "none", "formation_energy_with_spin_orbit_eV_per_atom": -0.046, "band_gap_with_spin_orbit_eV": 0.0, "states_at_fermi_level_with_spin_orbit_per_eV_per_atom": 0.46, "dimensions_of_bonding": 3, "is_polar": false, "nearest_neighbours_Å": {"Mo–Mo": 2.72, "W–Mo": 2.72, "Nb–Mo": 2.76}, "neighbours": {"Nb": "8 Mo (4 at 2.76 to 2.77 and 4 at 3.15 to 3.23 Å), 2 W at 2.77 Å and 4 Nb (2 at 2.81 and 2 at 3.18 Å)", "W": "9 Mo (6 at 2.72 to 2.76 and 3 at 3.14 to 3.22 Å), 2 Nb at 2.77 Å and 3 W (1 at 3.13 and 2 at 3.18 Å)", "Mo1": "9 Mo (4 at 2.72 to 2.76 and 5 at 3.16 to 3.19 Å), 4 W (2 at 2.72 and 2 at 2.76 Å) and 1 Nb at 3.17 Å", "Mo2": "3 W (2 at 2.74 and 1 at 3.22 Å), 7 Mo (4 at 2.76 to 2.77 and 3 at 3.16 to 3.18 Å) and 4 Nb (2 at 2.77, 1 at 3.15 and 1 at 3.21 Å)", "Mo3": "9 Mo (6 at 2.72 to 2.77 and 3 at 3.14 to 3.18 Å), 3 Nb (2 at 2.76 and 1 at 3.23 Å) and 2 W at 3.14 and 3.22 Å"}, "lowest_mixture_of_other_formulas": [{"formula": "NbWMo2", "space_group": "Fm-3m", "share_of_atoms": 0.729, "formation_energy_eV_per_atom": -0.107, "structure_is_from": "OQMD"}, {"formula": "NbMo15", "space_group": "Pm-3m", "share_of_atoms": 0.229, "formation_energy_eV_per_atom": -0.026, "structure_is_by_analogy": true}, {"formula": "NbW5Mo6", "space_group": "Immm", "share_of_atoms": 0.043, "formation_energy_eV_per_atom": -0.044, "structure_is_from": "Alexandria"}], "energy_above_that_mixture_meV_per_atom": 35}, "notes_on_the_results": {"notes": ["No lower state came from starting with parallel spins."]}, "run_times": {"relaxation_and_ground_state": ["The learned potential PET-MAD, first guess at the structure, which DFT may not use (10 atoms): 10 s on 4 vCPUs (AMD EPYC).", "r²SCAN single point, 2 runs (10 atoms): 13 s (60 k-points, spin-polarised) and 13 s (225 k-points, light settings) on 4 vCPUs (AMD EPYC).", "r²SCAN single point, 3 runs (10 atoms): from 8 s (225 k-points, spin-polarised, light settings) to 13 s (576 k-points) on 16 vCPUs (AMD EPYC), summing to 30 s.", "r²SCAN relaxation, 2 runs (10 atoms, 6 steps): 11 s (240 k-points) and 19 s (576 k-points) on 16 vCPUs (AMD EPYC).", "r²SCAN single point with band energies (10 atoms, 288 k-points, bands at 463 k-points): 14 s on 16 vCPUs (AMD EPYC).", "r²SCAN single point with density of states (10 atoms, 135 k-points, 1,080-point k-mesh for the density of states): 11 s on 16 vCPUs (AMD EPYC).", "r²SCAN+SOC single point with density of states (10 atoms, 135 k-points, 1,080-point k-mesh for the density of states): 42 s on 16 vCPUs (Intel Xeon).", "Together these used 36 vCPU-minutes."]}}